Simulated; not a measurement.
{"step": "Rh(EtCp)(chd)* → Rh(chd)* + (EtCp)*", "covered_by": "CO*, 13 in the cell, or 7.3 a nm²", "abbreviations": {"EtCp": "ethylcyclopentadienyl, C7H9", "chd": "1,3-cyclohexadiene, C6H8"}, "face": "Rh(211)", "about": "Part of a network of reactions for the thermal atomic layer deposition of Rh on itself. The slab was cut from the crystal at rev-vdW-DF2's lattice (a = 3.811 Å), and is 8.4 Å thick, with its lowest 50% of atoms held. It has (111) terraces three atoms wide, between (100) steps. In rev-vdW-DF2's tests of this slab with Cl, CO and an adatom, a finer k-mesh than the energies' moved an energy of adsorption by up to 0.02 eV (1.3%), a wider cell (where the site was the same) by 0.006 eV (0.4%), and more held layers by 0.03 eV (1.7%), where the percentages are of those energies' mean size. The clean slab has no moment in rev-vdW-DF2, but r²SCAN+rVV10 has a magnetic state that is 2 meV an atom lower, which isn't used.", "method": "Plane-wave PAW DFT in our DFT code. rev-vdW-DF2 made the structures and vibrations, from starts that learned potentials proposed, and r²SCAN+rVV10, optB88-vdW and RPBE are single points on those structures. optB88-vdW is close kin to rev-vdW-DF2, so their agreement shows little. RPBE has no dispersion, so it binds large fragments too weakly, to the slab and to each other. A star marks what is adsorbed. Energies are electronic, with no zero-point energy unless they say so. PET-MAD ran with D3 dispersion. The slab is Rh120, with its lowest 60 atoms held, in a cell of 1.78 nm² by 27.5 Å, with a dipole correction. Its k-mesh is 2×2 shifted for structures and 2×2 shifted for energies, which are extrapolated from a Gaussian smearing of 0.2 eV. Each energy had a search for lower electronic states. rev-vdW-DF2's also tested for a magnet, and the other methods have spin only where it found one. In a bond or a structure the slab's atoms are marked (s) and the layer's (l), and z is from the slab's highest atom under the layer alone. Atoms count as bonded within 1.22 times the sum of their covalent radii plus 0.1 Å, and hollows of different stacking aren't told apart. Wavenumbers are with the slab held still, so by the reduced mass the stretch of a bond to one of its atoms is too low, by up to about half where that atom is much the lighter. The layer is held still too, so the stretch of a heavy atom's bond to one of its light atoms can be several times too low. The layer's copies are spectators, and whatever the equation names is added to them. Every structure has that same count, which stay whole on the slab but are arranged anew, and its energy is taken against the layer alone, as its own search arranged it, which needn't be the lowest way. What is added can squeeze the spectators into the rest of a small cell, which can cost more than on a wide face at this coverage. Only a metal atom that is added, bare or in a complex, may bond to spectators, and not if one of its ligands is their like. Any other bond to one counts as another species, and so as another step. Whether such a layer would form, or last at a process's temperature, isn't tested here. Each reactant and product is at its lowest found, in a cell of its own with the whole layer. But Rh(EtCp)(chd)* was sought by landing the free molecule, so a lower form may lie behind a barrier. A path may pass through such a form, and the values still count from the given one.", "the_layer_alone_in_rev-vdW-DF2": {"copies_by_their_bonds": {"C to 2 Rh": 9, "C to 3 Rh": 4}}, "search": "The learned potential PET-MAD began 32 scans, tried tops in 96 further arrangements of the spectators, and refined the lowest. Another search began from a low pose of Rh(EtCp)(chd)* that DFT had relaxed. DFT tried only the lowest few paths, and a lower one may exist. Moves between sites, of the spectators too, are taken to be faster than the step.", "known_errors": ["Against 15 barriers of small molecules on Ru, Rh, Ir and NiAl, derived from measurements (three are those of functionals that match molecular beams, one of them RPBE), the mean absolute error was 0.41 eV (46% of the mean size) in rev-vdW-DF2, 0.50 (55%) in r²SCAN+rVV10, 0.35 (39%) in optB88-vdW and 0.16 (18%) in RPBE. On average rev-vdW-DF2 put the 7 from the gas 0.56 eV (77%) too low, the 5 splittings on the surface 0.29 eV (31%) too low and the 3 recombinations 0.28 eV (22%) too high. In rev-vdW-DF2, 29 differences between them of over 0.2 eV (0.87 on average) were 58% off, and 86% had the right sign. So rev-vdW-DF2 missed our pass mark (0.2 eV and 25%, with differences under 50% off and 85% right in sign). RPBE met it. Trends between faces are barely tested. No measured case had a halogen, a precursor or a large ligand, or was on Mo or a silicide.", "In all 26 whole reactions that were checked against tabulated enthalpies (of metal halides, carbonyls and RuO₄), all four methods put the way from the gaseous precursor to the film too far uphill, by a mean 1.6 to 1.9 eV a molecule (47% to 57% of the mean size). Their spread doesn't show this error, and how it's shared among the steps is unknown.", "That check is of clean faces. Among spectators only two values were checked, water's binding among O on Ru and CO's barrier to burning among O on Rh (with 0.44 of a layer, against the measured 0.5), and the mean absolute error was 0.18 eV (20% of the mean size) in rev-vdW-DF2, 0.33 (37%) in r²SCAN+rVV10, 0.18 (21%) in optB88-vdW and 0.27 (30%) in RPBE. These are too few for a pass.", "A lower arrangement may exist. A fragment that is no step's reactant has seldom had such a start.", "Of 161 random states and tops on covered faces, a search twice as long from another seed found one lower by over 0.1 eV for 29 (18%), by 1.12 eV at most, and only a higher one for 25. It found one for 1 of the 2 that had none.", "In 14 random cases with no spin in the narrower cells, VASP's r²SCAN+rVV10 gave the saddles' heights over their two ends within 0.008 eV of this program's on average (1.0% of their mean size), and 0.04 eV at worst."], "outcome": "The top is a saddle that was converged on DFT's forces, with a negative curvature along its mode. DFT relaxations from its two sides gave the structures before and after it. Those could stop at 0.05 eV/Å, so either may be a shelf and no true minimum.", "top_above_the_reactants_eV": {"covered": {"rev-vdW-DF2": 0.65, "r²SCAN+rVV10": 0.58, "optB88-vdW": 0.7, "RPBE": 0.87, "range": "0.29 eV, 41% of their mean size (0.12 eV without RPBE)"}, "clean": {"rev-vdW-DF2": 0.17, "r²SCAN+rVV10": 0.18, "optB88-vdW": 0.09, "RPBE": 0.08}}, "top_above_the_free_molecule_eV": {"covered": {"rev-vdW-DF2": -2.06, "r²SCAN+rVV10": -2.65, "optB88-vdW": -2.12, "RPBE": 1.84, "range": "4.49 eV, 207% of their mean size (0.59 eV without RPBE)", "signs": "differ, but only by RPBE's"}, "clean": {"rev-vdW-DF2": -3.45, "r²SCAN+rVV10": -4.06, "optB88-vdW": -3.47, "RPBE": -0.37}}, "entrance": "PET-MAD pressed the molecule through the layer onto the slab and lifted it off in several ways, and DFT relaxed only the highest point of the lowest one or two, with the height of its centre held and springs that keep its bonds from stretching far, which can raise it. A point whose layer then moved by over 0.8 Å is passed over, so the easiest way in may be lower. It lay 4.6 Å from the slab, and at -0.36 eV against the free molecule in rev-vdW-DF2. So no clear barrier over the gas was seen, but the potential may hide one further in. The layer moved by up to 0.3 Å in that relaxation, so a point further in may lie higher.", "rates": {"about": "By transition-state theory, at kT/h over the highest in free energy of the top and the two sides, with no tunnelling, diffusion or count of equivalent paths. Where two fragments meet, a constant is per site, and is to be multiplied by both coverages. The adsorbate's atoms vibrate harmonically on a rigid slab, with imaginary modes and those under 50 cm⁻¹ raised to that, which understates the entropy of what is loosely bound. They leave out the layer's own vibrations and the entropy of its arrangements. The products apart have no energy here, so no rise to them is counted.", "°C": [200, 300, 400], "forward": {"rev-vdW-DF2_zero_point_change_to_the_top_eV": -0.02, "rev-vdW-DF2_prefactor_over_the_top_at_300_°C_per_s": "7.9e+11", "log10_rate_constant_per_s": {"rev-vdW-DF2": [5.2, 6.4, 7.2], "r²SCAN+rVV10": [6.0, 7.0, 7.8], "optB88-vdW": [4.7, 5.9, 6.8], "RPBE": [2.8, 4.4, 5.6], "range": [3.2, 2.6, 2.2], "range_without_RPBE": [1.3, 1.1, 1.0]}}, "from_the_gas": {"about": "Of an ideal gas that is trapped at every collision, and then either leaves or takes this step, on 15 sites a nm². It assumes a free way to where the path begins, which may be a ready hole in the layer, so the real chance may be orders of magnitude lower.", "collisions_per_site_and_s_at_10_Pa": [4900.0, 4400.0, 4100.0], "log10_chance_per_collision_if_the_way_in_is_free": {"rev-vdW-DF2": [0.0, 0.0, 0.0], "r²SCAN+rVV10": [0.0, 0.0, 0.0], "optB88-vdW": [0.0, 0.0, 0.0], "RPBE": [-26.8, -23.3, -20.7], "range": [26.8, 23.3, 20.7], "range_without_RPBE": [0.0, 0.0, 0.0]}}}, "in_rev-vdW-DF2": {"apart": {"Rh(EtCp)(chd)*": "Rh to 3 Rh; C to 1 Rh (×3)"}, "along_the_path": {"before": {"eV_against_the_top_on_the_structures_mesh": -0.64, "parting_Rh1–C16_Å": 2.14, "bonded": "Rh to 3 Rh; C to 1 Rh (×4)"}, "top": {"eV_against_the_top_on_the_structures_mesh": 0.0, "parting_Rh1–C16_Å": 2.91, "bonded": "Rh to 3 Rh; C to 1 Rh (×5)"}, "after": {"eV_against_the_top_on_the_structures_mesh": -0.04, "parting_Rh1–C16_Å": 3.43, "bonded": "Rh to 3 Rh; C to 1 Rh (×4); C to 2 Rh"}}, "at_the_top": {"bonds_to_the_slab_Å": {"Rh1–Rh(s)": [2.53, 2.8, 2.95], "C9–Rh(s)": [2.11], "C10–Rh(s)": [2.22], "C12–Rh(s)": [2.2], "C14–Rh(s)": [2.1], "C16–Rh(s)": [2.33]}, "own_bonds_Å": {"C2–C6": 1.54, "C6–C9": 1.51, "C9–C10": 1.49, "C10–C12": 1.5, "C12–C14": 1.48, "C9–C16": 1.46, "C14–C16": 1.43, "Rh1–C18": 2.12, "Rh1–C20": 2.13, "C18–C20": 1.43, "Rh1–C22": 2.23, "C20–C22": 1.42, "C22–C24": 1.51, "C24–C27": 1.54, "Rh1–C30": 2.19, "C18–C30": 1.43, "C27–C30": 1.5}, "bader_charge_e": 0.57, "bader_charges_e": {"Rh1": 0.28, "C2": 0.02, "C6": 0.06, "C9": -0.06, "C10": -0.11, "C12": -0.12, "C14": -0.09, "C16": -0.11, "C18": -0.06, "C20": -0.06, "C22": -0.08, "C24": 0.04, "C27": 0.04, "C30": -0.06}, "work_function_eV": {"the_layer_alone": 6.81, "with_it": 5.54}, "wavenumbers_cm-1": "45i 63 68 78 96 107 111 122 145 149 168 197 210 223 233 285 305 331 342 380 422 440 517 538 547 557 584 667 724 760 770 773 800 806 816 824 843 877 893 907 909 914 926 944 972 979 992 1000 1018 1021 1038 1059 1114 1124 1131 1148 1175 1208 1209 1215 1253 1274 1292 1301 1314 1325 1340 1362 1392 1410 1424 1427 1440 1445 1447 1459 2905 2913 2924 2937 2955 2979 2981 2988 3004 3024 3077 3085 3094 3104 3114 3144 3195", "to_the_nearest_spectators_Å": ["H23–O(l) 2.19", "H8–O(l) 2.20", "H15–O(l) 2.21"], "structure_Å": "Rh1 0.00 0.00 1.50; C2 4.90 -1.37 3.81; H3 4.54 -0.39 4.18; H4 4.98 -2.05 4.67; H5 5.90 -1.23 3.39; C6 3.93 -1.97 2.78; H7 2.96 -2.18 3.24; H8 4.32 -2.93 2.43; C9 3.72 -1.02 1.62; C10 4.86 -0.55 0.78; H11 5.83 -0.96 1.08; C12 4.75 0.94 0.66; H13 5.62 1.53 0.99; C14 3.49 1.34 1.34; H15 3.39 2.32 1.80; C16 2.88 0.15 1.86; H17 2.19 0.16 2.69; C18 -1.52 0.64 2.82; H19 -2.47 0.97 2.40; C20 -1.25 -0.75 3.05; H21 -1.97 -1.53 2.78; C22 0.06 -1.05 3.47; H23 0.38 -2.09 3.42; C24 0.74 -0.16 4.49; H25 0.30 -0.40 5.47; H26 1.81 -0.42 4.59; C27 0.55 1.33 4.15; H28 1.51 1.81 3.90; H29 0.17 1.89 5.02; C30 -0.42 1.52 3.02; H31 -0.53 2.55 2.65; Rh(s) -0.34 1.88 -0.74; Rh(s) 0.18 -0.75 -0.91; Rh(s) 2.02 1.04 -0.12; Rh(s) 2.51 -1.64 0.01; Rh(s) 4.79 -1.17 -1.35; Rh(s) 4.31 1.43 -1.44; O(l) 1.27 -3.57 2.07; O(l) 6.20 -3.49 1.43; O(l) 4.59 4.14 1.44"}}, "notes": ["Rh(EtCp)(chd)* is bound differently on the clean face (Rh to 5 Rh; C to 1 Rh (×4); C to 2 Rh), so the two faces' values are of unlike states.", "On the clean face, the saddle's mode hardly changes the reacting Rh–C distance, so it's mainly another motion, such as a turn, a slide or an approach to the slab.", "In RPBE the reactant lies above the free molecule at this structure, so barriers and rates from that state mean little there."], "doubts": ["Some of these results are doubtful; see the notes after them."], "notes_on_the_results": {"doubts": ["Rh(EtCp)(chd)* on the clean face has a ring that lies on the slab, and holds its Rh by only one carbon, so it's well on the way to splitting."]}, "run_times": ["a search for a fragment's layers with the learned potential PET-MAD (192 atoms): 8,826 s on 16 vCPUs (AMD EPYC).", "anneals by molecular dynamics, and relaxations with a learned potential, and not DFT (146 atoms): 90 s on one shared H100.", "relaxations with a learned potential, and not DFT (146 atoms): 2 s on one shared H100.", "rev-vdW-DF2 relaxation of a slab in our DFT code, 4 runs (146 atoms): 480 to 1,630 s each on 16 vCPUs (AMD EPYC, Intel Xeon).", "rev-vdW-DF2 single point on a slab in our DFT code, with a search for lower electronic states, 4 runs (146 to 177 atoms): 110 to 950 s each on 16 vCPUs (AMD EPYC).", "a search for a fragment's poses with the learned potential PET-MAD (151 atoms): 2,870 s on 16 vCPUs (Intel Xeon).", "a search for a step's saddles with the learned potential PET-MAD, 3 runs (151 to 177 atoms): 2,064 to 5,027 s each on 16 vCPUs (AMD EPYC, Intel Xeon).", "a search for a fragment's poses among spectators with the learned potential PET-MAD (177 atoms): 3,233 s on 16 vCPUs (AMD EPYC).", "rev-vdW-DF2 search for a saddle and its ends in our DFT code, with the learned potential PET-MAD choosing the steps, 2 runs (177 atoms): 3,427 to 5,317 s each on 16 vCPUs (AMD EPYC, Intel Xeon).", "r²SCAN+rVV10 single point on a slab in our DFT code, with a search for lower electronic states, 2 runs (146 to 177 atoms): 307 to 361 s each on 16 vCPUs (AMD EPYC).", "optB88-vdW single point on a slab in our DFT code, with a search for lower electronic states, 2 runs (146 to 177 atoms): 131 to 170 s each on 16 vCPUs (AMD EPYC, Intel Xeon).", "RPBE single point on a slab in our DFT code, with a search for lower electronic states, 2 runs (146 to 177 atoms): 146 to 243 s each on 16 vCPUs (Intel Xeon).", "rev-vdW-DF2 force constants of an adsorbate by finite differences in our DFT code, 6 runs (177 atoms): 1,404 to 3,598 s each on 16 vCPUs (AMD EPYC, Intel Xeon)."]}